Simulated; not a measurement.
{"formula": "Ta5Mn", "space_group": "P4/mmm", "property": "surface energy and work function", "of": {"face": "(0 0 1)", "terminations": ["Ta, with Mn at 1.49 Å beneath it as cut", "Ta, with Ta at 1.71 Å and Ta at 3.42 Å beneath it as cut"]}, "method": {"name": "r²SCAN on a slab", "program": "dft", "known_error": "In our r²SCAN tests, work functions were 0.2 eV too low on average and up to 0.7 (37 faces of 16 crystals), and five elements' mean surface energies within 21% of measurement; compounds' are untested."}, "notes": ["The slab has no spin, so any moment that Mn would take up at the face is left out.", "The surface stress is rough: in our test on one face of a metal, it went from 0.8 to 1.9 N/m with the mesh and the thickness.", "The cut breaks 49.4 Ta–Ta (2.87 to 3.49 Å) and 9.9 Ta–Mn (3.26 Å) bonds per nm², for the two new faces together.", "The slab's two sides differ, so its energy and stress are their means, and any pair of numbers is in the order of the terminations.", "The slab is bare and stoichiometric. A learned potential (PET-OMat) chose its cut and starting positions, from which r²SCAN relaxed it, with its middle held. A reconstruction may have been missed, and no other thickness was tried.", "The values leave out spin–orbit coupling."], "structure": {"cell": {"a": 3.18, "c": 9.949}, "sites": [["Ta", "1a", 0, 0, 0], ["Ta", "2g", 0, 0, 0.3507], ["Ta", "2h", 0.5, 0.5, 0.1721], ["Mn", "1d", 0.5, 0.5, 0.5]], "relaxed_in": "r²SCAN", "starting_structure": "a calculated one from the Alexandria database", "slab": {"atoms": 12, "thickness_A": 19.9, "surface_cell": {"a": 3.18, "b": 3.18, "gamma": 90.0}}}, "values": {"mean_surface_energy_J_per_m2": 3.01, "work_function_eV": [4.25, 4.13], "mean_tensile_surface_stress_averaged_over_directions_N_per_m": 2.9, "outer_atoms_move_out_from_slab_middle_A": [{"Ta": -0.12}, {"Ta": -0.12}]}, "ground_state": {"method": "r²SCAN", "program": "dft", "energy_above_hull_meV_per_atom": 52, "magnetic_order": "none"}, "notes_on_the_results": {"notes": ["Another cut of this face gives 3.05 J/m², as the mean of its two sides.", "Another cut of this face gives 3.21 J/m²."]}, "run_times": {"this_property": ["The learned potential PET-OMat, first guess at the structure, which DFT may not use (6 atoms): 12 s on 4 vCPUs (AMD EPYC).", "The learned potential PET-OMat, screening and relaxations of candidate slabs, 3 runs (at most 112 atoms): from 20 s (1 face) to 3.1 min (14 faces) on 16 vCPUs (AMD EPYC), summing to 4.5 min.", "r²SCAN relaxation in a fixed cell, 6 runs (cell with vacuum): from 18 s (12 atoms, 144 k-points, 4 steps) to 2.5 min (60 atoms, 24 k-points, 6 steps) on 16 vCPUs (Intel Xeon), summing to 6.3 min.", "r²SCAN single point, 6 runs: from 15 s (12 atoms, 1,071 k-points) to 2.5 min (60 atoms, 51 k-points, cell with vacuum) on 16 vCPUs, summing to 6.1 min.", "r²SCAN single point, 5 runs: from 33 s (6 atoms, 2,023 k-points) to 96 s (6 atoms, 2,262 k-points) on 4 vCPUs (Intel Xeon), summing to 5.1 min.", "Together these used 4.9 vCPU-hours.", "These runs were for 6 cuts of its faces together."]}}